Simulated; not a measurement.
{"formula": "AgTiF5", "space_group": "Immm", "property": "refractive index and optical absorption", "method": {"name": "r²SCAN by independent particles, moved to HSE06's gap, without excitons, local fields, phonons or spin–orbit coupling", "program": "dft", "known_error": "In our tests on 54 crystals with direct gaps over 1.2 eV, it missed the refractive index measured below the gap by 3% on average, while Abbe numbers were about a quarter too high, and absorption near the edge was often only half the measured."}, "notes": ["The onsets share the error of HSE06's gap. In our tests on nine compounds of Cu with an early transition metal, HSE06 was usually too wide, by 0.3 eV on average, and in two such oxides of Ag it was within 0.25.", "Coordinates of k are in the reciprocal axes of the conventional cell.", "The remaining notes are on the crystal's structure and ground state.", "r²SCAN puts Cu's and Ag's filled d levels too high, so such a compound's gap is typically 1 to 2 eV too narrow, and can close."], "caution": "Some of these results are doubtful; see the notes after them.", "values": {"refractive_index_at_long_wavelengths": 1.64, "electronic_permittivity": 2.7, "refractive_index_at_589_nm": 1.69, "refractive_index_at_589_nm_by_polarisation": {"along a": 1.58, "along b": 1.78, "along c": 1.71}, "birefringence_at_long_wavelengths": 0.158, "birefringence_at_589_nm": 0.201, "abbe_number": 16, "onset_of_direct_absorption_at_1_per_μm_eV": 3.48, "onset_above_band_gap_eV": 0.11, "onset_of_direct_absorption_at_10_per_μm_eV": 3.57, "direct_absorption_at_589_nm_per_μm": 0, "efficiency_of_an_ideal_solar_cell_0.5_μm_thick_by_direct_absorption_percent": 1.3}, "structure": {"cell": {"a": 3.897, "b": 6.775, "c": 8.36}, "sites": [["Ag", "2a", 0, 0, 0], ["Ti", "2c", 0.5, 0.5, 0], ["F", "2d", 0.5, 0, 0.5], ["F", "4h", 0, 0.274, 0.5], ["F", "4i", 0, 0, 0.281]], "relaxed_in": "r²SCAN", "starting_structure": "a calculated one from the Alexandria database"}, "ground_state": {"method": "r²SCAN", "program": "dft", "energy_above_hull_meV_per_atom": 5, "magnetic_order": "none"}, "notes_on_the_results": {"notes": ["Every transition is moved up by 1.50 eV, which makes the least direct gap 3.45 eV, as in HSE06. The band gap in HSE06 is 3.37 eV, and without phonons nothing is absorbed between the two.", "The transition across r²SCAN's least direct gap, at the zone-boundary point k = (0, 0.5, 0.5), is weak: its Kane energy 2|p|²/m is 0.07 eV, as a mean over polarisations (0.21 along a, 0.00 along b and 0.00 along c). No transition at that point up to 3.0 eV higher has a mean Kane energy of 1 eV.", "Some polarisation reaches 1 per μm at 3.45 eV, and at 4.24 eV all of them do, a spread of 0.80 eV. By axis, it is first reached at 3.45 eV along a, 3.52 eV along b and 4.24 eV along c.", "Up to 10 eV, the mean ε₂, smoothed, has peaks of 1.8 at 3.7 eV, 1.5 at 5.0 eV and 4.9 at 7.7 eV.", "Spin–orbit coupling, which is left out, narrows the band gap by 0.06 eV, and may move the onsets by as much."]}, "run_times": {"this_property": ["HSE06 single point with band energies (7 atoms, 108 k-points, bands at 4 k-points): 11 s on 16 vCPUs (AMD EPYC).", "r²SCAN single point with independent-particle optics, 2 runs (7 atoms, 144 k-points): 11 s (1 k-point for the optics, 17 empty bands) and 51 s (29 empty bands) on 4 vCPUs (AMD EPYC).", "Together these used 7.1 vCPU-minutes."]}}